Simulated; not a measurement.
{"formula": "Cs2Pr2ZrSe6", "space_group": "C2/m", "property": "refractive index and optical absorption", "method": {"name": "r²SCAN+rVV10 by independent particles, moved to HSE06's gap, without excitons, local fields, phonons or spin–orbit coupling", "program": "our DFT code", "known_error": "We have no test with 4f electrons held in the core, and in our tests on 54 other crystals with direct gaps over 1.2 eV, it missed the refractive index measured below the gap by 3% on average."}, "notes": ["The 4f electrons of Pr are held in the core, so every transition from or to them is missing, and the real crystal can absorb light below these onsets.", "The onsets share the error of HSE06's gap. In our tests on six semiconductors with 4f electrons in the core, HSE06's gap was narrower than the measured one, mostly an edge of absorption, by 0.35 eV on average and by up to 0.6.", "Coordinates of k are in the reciprocal axes of the conventional cell.", "The remaining notes are on the crystal's structure and ground state.", "Pr is calculated as trivalent, with its 4f electrons held in the core, so their moment and levels are left out. Its PAW file is pslibrary's, regenerated with an added f projector that was set by agreement with VASP.", "The gap in r²SCAN+rVV10 is typically 20 to 30% too narrow, by our tests."], "structure": {"cell": {"a": 7.292, "b": 12.52, "c": 8.828, "beta": 106.73}, "sites": [["Cs", "4g", 0, 0.1728, 0], ["Pr", "4h", 0, 0.3333, 0.5], ["Zr", "2c", 0, 0, 0.5], ["Se", "4i", 0.2414, 0, 0.3145], ["Se", "8j", 0.2199, 0.1533, 0.687]], "relaxed_in": "r²SCAN+rVV10", "starting_structure": "a calculated one from the Alexandria database"}, "values": {"refractive_index_at_long_wavelengths": 2.36, "electronic_permittivity": 5.59, "refractive_index_at_589_nm": 2.61, "refractive_index_at_589_nm_by_polarisation": {"perpendicular to the ab plane": 2.4, "along a": 2.7, "along b": 2.72}, "birefringence_at_long_wavelengths": 0.187, "birefringence_at_589_nm": 0.313, "abbe_number": null, "onset_of_direct_absorption_at_1_per_μm_eV": 2.87, "onset_above_band_gap_eV": 0.59, "onset_of_direct_absorption_at_10_per_μm_eV": 2.98, "direct_absorption_at_589_nm_per_μm": 0, "efficiency_of_an_ideal_solar_cell_0.5_μm_thick_by_direct_absorption_percent": 5.2}, "ground_state": {"method": "r²SCAN+rVV10", "program": "our DFT code", "energy_above_hull_meV_per_atom": 30, "magnetic_order_without_4f_moments": "none"}, "notes_on_the_results": {"notes": ["Every transition is moved up by 0.52 eV, which makes the least direct gap 2.57 eV, as in HSE06. The band gap in HSE06 is 2.27 eV, and without phonons nothing is absorbed between the two.", "The transition across r²SCAN+rVV10's least direct gap, at the zone-boundary point k = (0, 1, 0), is forbidden or nearly so: its Kane energy 2|p|²/m is under 0.01 eV. The first transition at that point whose mean Kane energy is 1 eV or more lies 0.32 eV higher.", "Direct absorption that is under 1 per μm, but can still matter in a thick piece, begins at the least direct gap of 2.57 eV.", "The polarisations' onsets lie close together: their spread, from where one reaches 1 per μm to where all do, is 0.04 eV.", "Up to 10 eV, the mean ε₂, smoothed by 0.1 eV, has peaks of 9.6 at 3.2 eV, 4.4 at 4.3 eV, 7.9 at 6.0 eV and 7.3 at 7.0 eV.", "The mean index rises by 0.2961 from 656 to 486 nm, for an Abbe number of 5.4, which doesn't count, since the crystal absorbs at or near those wavelengths.", "Sunlight (AM1.5G) offers 9.4 mA/cm² above the band gap of 2.27 eV, of which a film 500 nm thick on a mirror, with no reflection at its front, absorbs 2.9 by direct transitions. With only the radiative loss of a perfect absorber with that gap, a film's efficiency would be 5.2%."]}, "run_times": {"this_property": ["Our DFT code, HSE06 single point with band energies (11 atoms, 30 k-points, bands at 5 k-points): 2.4 min on 16 vCPUs (AMD EPYC).", "Our DFT code, r²SCAN+rVV10 single point with independent-particle optics (11 atoms, 48 k-points, 155 bands, k·p interpolation between the k-points): 2.5 min on 4 vCPUs (Intel Xeon).", "Our DFT code, r²SCAN+rVV10 single point with independent-particle optics (11 atoms, 48 k-points, 1 k-point for the optics, 38 empty bands): 61 s on 4 vCPUs (Intel Xeon).", "Together these used 52 vCPU-minutes."]}}